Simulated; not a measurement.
{"formula": "SrAsO3", "space_group": "P1", "property": "infrared spectrum", "method": {"name": "r²SCAN, from the harmonic vibrations at Γ and the Born charges", "program": "dft", "known_error": "In our tests of r²SCAN on 200 measured infrared and Raman lines of 41 crystals, half of the frequencies were within 1.6% and nine in ten within 7%, soft ones worst, but no intensity was compared with a measurement."}, "notes": ["By symmetry, the optical modes are 27A, seen in both Raman and infrared spectra.", "Only a few kinds of bond are examined in naming a mode's motion, so it may also stretch others.", "The lines are at their harmonic, transverse frequencies. Stability away from Γ wasn't calculated. Intensities are areas, averaged over directions and for a mole of the formula as it's written. A relative one has the largest as 100. Only the main shares of the kinetic energy are given.", "The remaining notes are on the crystal's structure and ground state.", "The gap in r²SCAN is typically 20 to 30% too narrow, by our tests."], "caution": "The crystal's structure or ground state is in some doubt; see the notes after the results.", "structure": {"cell": {"a": 4.743, "b": 5.634, "c": 6.887, "alpha": 106.59, "beta": 106.83, "gamma": 90.72}, "sites": [["Sr", "1a", 0, 0, 0], ["Sr", "1a", -0.1664, 0.3217, 0.5429], ["As", "1a", 0.3063, 0.8351, 0.5281], ["As", "1a", 0.469, 0.4865, 0.0975], ["O", "1a", 0.0909, 0.9819, 0.369], ["O", "1a", 0.142, 0.7362, 0.6798], ["O", "1a", 0.107, 0.4039, 0.9397], ["O", "1a", 0.3961, 0.5596, 0.3771], ["O", "1a", 0.6155, 0.0241, 0.6734], ["O", "1a", 0.5835, 0.2078, 0.1355]], "relaxed_in": "r²SCAN", "starting_structure": "a calculated one from the Open Quantum Materials Database"}, "values": {"infrared_active_lines": 27, "strongest_line_cm-1": 694, "its_intensity_km_per_mol": 457, "total_intensity_km_per_mol": 2525, "highest_polar_longitudinal_frequency_cm-1": 899, "lines": [{"frequency_cm-1": 67, "symmetry": "A", "relative_intensity": 2, "raman_active": true, "kinetic_energy": "Sr 72%, O 21%"}, {"frequency_cm-1": 82, "symmetry": "A", "relative_intensity": 2, "raman_active": true, "kinetic_energy": "As 38%, O 33%, Sr 29%"}, {"frequency_cm-1": 92, "symmetry": "A", "relative_intensity": 3, "raman_active": true, "kinetic_energy": "O 56%, As 24%, Sr 20%", "motion": "turns As₂O₆ groups"}, {"frequency_cm-1": 120, "symmetry": "A", "relative_intensity": 11, "raman_active": true, "kinetic_energy": "Sr 43%, O 33%, As 24%"}, {"frequency_cm-1": 127, "symmetry": "A", "relative_intensity": 5, "raman_active": true, "kinetic_energy": "Sr 36%, As 33%, O 31%"}, {"frequency_cm-1": 140, "symmetry": "A", "relative_intensity": 8, "raman_active": true, "kinetic_energy": "Sr 49%, O 30%, As 21%"}, {"frequency_cm-1": 143, "symmetry": "A", "relative_intensity": 8, "raman_active": true, "kinetic_energy": "O 62%, Sr 24%"}, {"frequency_cm-1": 153, "symmetry": "A", "relative_intensity": 4, "raman_active": true, "kinetic_energy": "Sr 56%, O 23%, As 21%"}, {"frequency_cm-1": 165, "symmetry": "A", "relative_intensity": 16, "raman_active": true, "kinetic_energy": "Sr 46%, O 32%, As 22%"}, {"frequency_cm-1": 203, "symmetry": "A", "relative_intensity": 3, "raman_active": true, "kinetic_energy": "Sr 40%, O 38%, As 23%"}, {"frequency_cm-1": 222, "symmetry": "A", "relative_intensity": 14, "raman_active": true, "kinetic_energy": "O 63%, As 19%, Sr 18%", "motion": "bends As₂O₆ groups"}, {"frequency_cm-1": 224, "symmetry": "A", "relative_intensity": 8, "raman_active": true, "kinetic_energy": "O 42%, As 32%, Sr 26%"}, {"frequency_cm-1": 254, "symmetry": "A", "relative_intensity": 7, "raman_active": true, "kinetic_energy": "O 80%", "motion": "bends As₂O₆ groups"}, {"frequency_cm-1": 282, "symmetry": "A", "relative_intensity": 16, "raman_active": true, "kinetic_energy": "O 81%, As 16%", "motion": "bends As₂O₆ groups"}, {"frequency_cm-1": 322, "symmetry": "A", "relative_intensity": 18, "raman_active": true, "kinetic_energy": "O 92%", "motion": "bends As₂O₆ groups"}, {"frequency_cm-1": 332, "symmetry": "A", "relative_intensity": 16, "raman_active": true, "kinetic_energy": "O 93%", "motion": "bends As₂O₆ groups"}, {"frequency_cm-1": 357, "symmetry": "A", "relative_intensity": 16, "raman_active": true, "kinetic_energy": "O 75%, As 24%", "motion": "bends As₂O₆ groups"}, {"frequency_cm-1": 405, "symmetry": "A", "relative_intensity": 20, "raman_active": true, "kinetic_energy": "O 82%, As 17%", "motion": "bends As₂O₆ groups"}, {"frequency_cm-1": 410, "symmetry": "A", "relative_intensity": 21, "raman_active": true, "kinetic_energy": "O 84%, As 16%", "motion": "bends As₂O₆ groups"}, {"frequency_cm-1": 432, "symmetry": "A", "relative_intensity": 17, "raman_active": true, "kinetic_energy": "O 87%", "motion": "bends As₂O₆ groups"}, {"frequency_cm-1": 462, "symmetry": "A", "relative_intensity": 24, "raman_active": true, "kinetic_energy": "O 83%, As 17%", "motion": "stretches As–O"}, {"frequency_cm-1": 694, "symmetry": "A", "relative_intensity": 100, "raman_active": true, "kinetic_energy": "O 82%, As 18%", "motion": "stretches As–O"}, {"frequency_cm-1": 715, "symmetry": "A", "relative_intensity": 71, "raman_active": true, "kinetic_energy": "O 84%, As 16%", "motion": "stretches As–O antisymmetrically"}, {"frequency_cm-1": 790, "symmetry": "A", "relative_intensity": 21, "raman_active": true, "kinetic_energy": "O 88%", "motion": "stretches As–O"}, {"frequency_cm-1": 840, "symmetry": "A", "relative_intensity": 38, "raman_active": true, "kinetic_energy": "O 88%", "motion": "stretches As–O"}, {"frequency_cm-1": 853, "symmetry": "A", "relative_intensity": 54, "raman_active": true, "kinetic_energy": "O 80%, As 20%", "motion": "stretches As–O antisymmetrically"}, {"frequency_cm-1": 865, "symmetry": "A", "relative_intensity": 30, "raman_active": true, "kinetic_energy": "O 89%", "motion": "stretches As–O"}]}, "ground_state": {"method": "r²SCAN", "program": "dft", "energy_above_hull_meV_per_atom": 68, "magnetic_order": "none"}, "notes_on_the_results": {"notes": ["The Born charges, as means over directions and each element's atoms, are 2.53 for Sr, 2.78 for As and −1.77 for O. A line's dipole needn't follow from the mean Born charges, since their principal values run from 1.44 to 3.80 for As and from −3.24 to −1.02 for O.", "The remaining notes are on the crystal's structure and ground state.", "The crystal's relaxation moved far from the starting structure."]}, "run_times": {"this_property": ["r²SCAN DFPT Γ-point phonons, permittivity and Born charges with their ground state (10 atoms, 60 k-points, further k-points of its own for the field's response): 42 s on 16 vCPUs (Intel Xeon)."]}}